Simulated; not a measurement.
{"formula": "Y3O3S", "space_group": "R-3", "property": "Bader charges", "method": {"name": "r²SCAN, with Bader's analysis of the density", "program": "our DFT code", "known_error": "In our tests on over 100 crystals, our DFT code's and VASP's mean charges of an element differed by 0.01 e in the median, and by about 0.3 e at most, in perchlorates, where our DFT code's match a calculation with all the electrons."}, "notes": ["A Bader charge is not an oxidation state: in a salt it's usually smaller, and in an alloy it also counts how the atoms share the space.", "Our own script averages the atoms' charges, and gives any maximum of the density on a bond between two like atoms of a non-metal or metalloid to those atoms."], "structure": {"cell": {"a": 6.538, "c": 19.648}, "sites": [["Y", "18f", -0.0003, 0.3337, 0.427], ["O", "18f", 0.0009, 0.6695, 0.1228], ["S", "6c", 0, 0, 0.3332]], "relaxed_in": "r²SCAN", "starting_structure": "a calculated one from the Alexandria database"}, "values": {"mean_charges_e": {"Y": 2.06, "O": -1.46, "S": -1.49}, "mean_basin_volumes_Å3": {"Y": 14.7, "O": 14.8, "S": 27.6}, "electrons_outside_the_atoms_per_formula_unit": 0.31}, "ground_state": {"method": "r²SCAN", "program": "our DFT code", "energy_above_hull_meV_per_atom": 28, "magnetic_order": "none"}, "notes_on_the_results": {"notes": ["The density has maxima away from the nuclei, whose 0.31 electrons per formula unit belong to no atom.", "The basins leave out 4% of the cell, where the density is under 0.001 electrons per bohr³ or belongs to no atom.", "The remaining notes are on the crystal's structure and ground state.", "At its size, the gap in r²SCAN is typically 20 to 40% too narrow, by our tests, and can be under half the real one."]}, "run_times": {"this_property": ["Our DFT code, r²SCAN single point with Bader charges (14 atoms, 196 k-points): 16 s on 4 vCPUs (AMD EPYC)."]}}